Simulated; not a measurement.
{"formula": "Rh2Zn2B", "space_group": "P4/mbm", "property": "electric field gradients and quadrupole couplings", "method": {"name": "r²SCAN", "program": "dft", "known_error": "In our tests on 74 crystals, 83 quadrupole couplings of various elements lay typically 10% from the measured ones, and within 25% four times in five, though small ones can be far off."}, "notes": ["The gradients are for atoms at rest. Vzz is the tensor's principal value of largest size. A coupling is the size of eQVzz/h, for the isotope's tabulated quadrupole moment Q (Stone, IAEA, INDC(NDS)-0833, 2021)."], "caution": "Some of these results are doubtful; see the notes after them.", "structure": {"cell": {"a": 5.644, "c": 4.066}, "sites": [["Rh", "4g", 0.1655, 0.6655, 0], ["Zn", "4h", 0.346, 0.846, 0.5], ["B", "2a", 0, 0, 0]], "relaxed_in": "r²SCAN", "starting_structure": "a calculated one from the Alexandria database"}, "values": {"sites": {"Rh": {"Vzz_1e21_V_per_m2": 10.8, "asymmetry": 0.38}, "Zn": {"Vzz_1e21_V_per_m2": -7.39, "asymmetry": 0.95, "isotope": "67Zn", "quadrupole_coupling_size_MHz": 21.8, "highest_NQR_line_MHz": 5.81}, "B": {"Vzz_1e21_V_per_m2": 2.55, "asymmetry": 0.0, "Vzz_axis": "along c", "isotope": "11B", "quadrupole_coupling_size_MHz": 2.5, "highest_NQR_line_MHz": 1.25}}}, "ground_state": {"method": "r²SCAN", "program": "dft", "energy_above_hull_meV_per_atom": 41, "magnetic_order": "none"}, "notes_on_the_results": {"notes": ["By Löwdin's projections, B's p orbital along the axis of Vzz holds 0.66 electrons, and the two across it 0.96 each on average. These counts move charge from anions to cations, so they compare only between sites with like neighbours, and to about 0.03 electron. In our tests such counts followed large changes of a gradient, but not always those of about 10%.", "At Rh and Zn, a coarser mesh of k-points may change the gradient by up to a quarter, or by 0.04 × 10²¹ V/m² where it is small.", "Where the asymmetry is near 1, Vzz's sign and axis say little.", "The remaining notes are on the crystal's structure and ground state.", "The crystal lies 41 meV per atom above another structure of this formula, one built by analogy with a form of Ir₂Zn₂B, in space group Cmcm."]}, "run_times": {"this_property": ["r²SCAN single point with electric field gradients (10 atoms, 3,146 k-points): 19 s on 16 vCPUs (Intel Xeon).", "r²SCAN single point with electric field gradients (10 atoms, 1,408 k-points): 52 s on 4 vCPUs (Intel Xeon).", "r²SCAN single point (10 atoms, 686 k-points): 37 s on 4 vCPUs (Intel Xeon).", "Together these used 11 vCPU-minutes."]}}